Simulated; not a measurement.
{"formula": "SrRuGa", "space_group": "P4/nmm", "property": "electric field gradients and quadrupole couplings", "method": {"name": "r²SCAN", "program": "dft", "known_error": "In our tests on 74 crystals, 83 quadrupole couplings of various elements lay typically 10% from the measured ones, and within 25% four times in five, though small ones can be far off."}, "notes": ["The gradients are for atoms at rest. Vzz is the tensor's principal value of largest size. A coupling is the size of eQVzz/h, for the isotope's tabulated quadrupole moment Q (Stone, IAEA, INDC(NDS)-0833, 2021)."], "caution": "Some of these results are doubtful; see the notes after them.", "structure": {"origin_choice": 2, "cell": {"a": 4.587, "c": 6.78}, "sites": [["Sr", "2c", 0.25, 0.25, 0.3138], ["Ru", "2a", 0.75, 0.25, 0], ["Ga", "2c", 0.25, 0.25, 0.8545]], "relaxed_in": "r²SCAN", "starting_structure": "a calculated one from the Open Quantum Materials Database"}, "values": {"sites": {"Sr": {"Vzz_1e21_V_per_m2": 0.26, "asymmetry": 0.0, "isotope": "87Sr", "quadrupole_coupling_size_MHz": 1.88, "highest_NQR_line_MHz": 0.314}, "Ru": {"Vzz_1e21_V_per_m2": 8.71, "asymmetry": 0.0, "isotope": "101Ru", "quadrupole_coupling_size_MHz": 96.8, "highest_NQR_line_MHz": 29.1}, "Ga": {"Vzz_1e21_V_per_m2": 8.96, "asymmetry": 0.0, "Vzz_axis": "along c", "isotope": "69Ga", "quadrupole_coupling_size_MHz": 37.1, "highest_NQR_line_MHz": 18.5}}}, "ground_state": {"method": "r²SCAN", "program": "dft", "energy_above_hull_meV_per_atom": 14, "magnetic_order": "none"}, "notes_on_the_results": {"notes": ["By Löwdin's projections, Ga's p orbital along the axis of Vzz holds 0.72 electrons, and the two across it 0.76 each on average. These counts move charge from anions to cations, so they compare only between sites with like neighbours, and to about 0.03 electron. In our tests an imbalance of under 0.2 electron followed the gradient poorly.", "At Sr and Ru, a coarser mesh of k-points may change the gradient by up to a quarter, or by 0.04 × 10²¹ V/m² where it is small."]}, "run_times": {"this_property": ["r²SCAN single point with electric field gradients (6 atoms, 2,704 k-points): 11 s on 16 vCPUs (AMD EPYC).", "r²SCAN single point with electric field gradients (6 atoms, 1,372 k-points): 23 s on 4 vCPUs (AMD EPYC).", "r²SCAN single point (6 atoms, 640 k-points): 20 s on 4 vCPUs (AMD EPYC).", "Together these used 5.8 vCPU-minutes."]}}